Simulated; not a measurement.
{"formula": "Ac2Ag2In", "space_group": "Cmmm", "property": "electric field gradients and quadrupole couplings", "method": {"name": "r²SCAN", "program": "dft", "known_error": "In our tests on 74 crystals, 83 quadrupole couplings of various elements lay typically 10% from the measured ones, and within 25% four times in five, though small ones can be far off."}, "notes": ["The gradients are for atoms at rest. Vzz is the tensor's principal value of largest size. A coupling is the size of eQVzz/h, for the isotope's tabulated quadrupole moment Q (Stone, IAEA, INDC(NDS)-0833, 2021).", "Spin–orbit coupling is left out, which can move the gradients at and beside In. In our tests it moved some heavy elements' by next to nothing, and Bi's in Bi₂Se₃ by over half.", "We haven't compared a gradient at Ac with measurement, so the known error doesn't cover it."], "caution": "Some of these results are doubtful; see the notes after them.", "values": {"sites": {"Ac": {"Vzz_1e21_V_per_m2": -11.0, "asymmetry": 0.28}, "Ag": {"Vzz_1e21_V_per_m2": 11.5, "asymmetry": 0.12}, "In": {"Vzz_1e21_V_per_m2": 11.2, "asymmetry": 0.59, "Vzz_axis": "along c", "isotope": "115In", "quadrupole_coupling_size_MHz": 210, "highest_NQR_line_MHz": 34.0}}}, "structure": {"cell": {"a": 4.778, "b": 15.484, "c": 4.007}, "sites": [["Ac", "4i", 0, 0.1229, 0], ["Ag", "4j", 0, 0.3004, 0.5], ["In", "2c", 0.5, 0, 0.5]], "relaxed_in": "r²SCAN", "starting_structure": "a guess, made by putting other elements into another crystal's structure, and relaxing or resizing it with learned potentials"}, "ground_state": {"method": "r²SCAN", "program": "dft", "energy_above_hull_meV_per_atom": 15, "magnetic_order": "none"}, "notes_on_the_results": {"notes": ["By Löwdin's projections, In's p orbital along the axis of Vzz holds 0.62 electrons, and the two across it 0.81 each on average. These counts move charge from anions to cations, so they compare only between sites with like neighbours, and to about 0.03 electron. In our tests an imbalance of under 0.2 electron followed the gradient poorly.", "At Ac and Ag, a coarser mesh of k-points may change the gradient by up to a quarter, or by 0.04 × 10²¹ V/m² where it is small."]}, "run_times": {"this_property": ["r²SCAN single point with electric field gradients (5 atoms, 2,688 k-points): 31 s on 16 vCPUs (Intel Xeon).", "r²SCAN single point with electric field gradients (5 atoms, 1,296 k-points): 49 s on 4 vCPUs (Intel Xeon).", "r²SCAN single point (5 atoms, 576 k-points): 50 s on 4 vCPUs (Intel Xeon).", "Together these used 15 vCPU-minutes."]}}